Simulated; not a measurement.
{"formula": "Fe5Pd6Au", "space_group": "Immm", "property": "magnetocrystalline anisotropy and orbital moments", "method": {"name": "r²SCAN with spin–orbit coupling, in the projected form, by second variation, summed by tetrahedra", "program": "dft", "known_error": "On 20 ferromagnetic metals in our tests, given their measured structures and orders, it had the measured easy direction for 16 and the anisotropy constant within a factor of two for 10, but another order can reverse its sign. r²SCAN has no unique form for spins that can tilt. On 60 random magnets with small cells, in the DFT code but with smearing, older PAW data and coarser k-meshes, the spin–orbit part in its multicollinear form, which we trust less, differed from the projected form's by a median of 21%, and had the other sign for 6. In the projected form, second variation came within 10% of self-consistent runs for 56 of the 58 of those that had both."}, "notes": ["The anisotropy is for 0 K, and includes the dipolar energy. We haven't tested the orbital moments against measurements.", "An element's sites are numbered as they come in the structure.", "The remaining notes are on the crystal's structure and ground state.", "r²SCAN puts the magnetic metals Cr, Fe and Co too low in energy beside many of their compounds, so one that has been made can seem unstable, most of all where that element is among its competing phases.", "r²SCAN can give a metal moments that are too large, or that the real one lacks, and can choose the wrong order."], "caution": "Some of these results are doubtful; see the notes after them.", "values": {"anisotropy_constant_MJ_per_m3": 0.038, "anisotropy_energy_meV_per_magnetic_atom": 0.008, "easy_axis": "b", "hard_axis": "c", "direction_is_clear_of_the_k_point_error": false, "spin_magnetisation_T": 1.25, "orbital_moments_μB": {"spins along b": {"Fe1": 0.063, "Fe2": 0.053, "Fe3": 0.065, "Pd1": 0.032, "Pd2": 0.031, "Au": 0.038}, "spins along a": {"Fe1": 0.05, "Fe2": 0.056, "Fe3": 0.053, "Pd1": 0.032, "Pd2": 0.031, "Au": 0.035}}}, "structure": {"cell": {"a": 3.863, "b": 7.525, "c": 11.703}, "sites": [["Fe", "2a", 0, 0, 0], ["Fe", "4i", 0, 0, 0.3293], ["Fe", "4j", 0.5, 0, 0.1731], ["Pd", "4h", 0, 0.2679, 0.5], ["Pd", "8l", 0, 0.243, 0.1684], ["Au", "2d", 0.5, 0, 0.5]], "relaxed_in": "r²SCAN", "starting_structure": "a calculated one from the Alexandria database"}, "ground_state": {"method": "r²SCAN", "program": "dft", "energy_above_hull_meV_per_atom": 17, "magnetic_order": "ferromagnetic"}, "notes_on_the_results": {"notes": ["Spin–orbit coupling is added to the collinear state by second variation. In r²SCAN the spin moments within atomic spheres are Fe1 3.35, Fe2 3.37, Fe3 3.29, Pd1 0.35, Pd2 0.35, Au 0.08 μB. The magnetic atoms are taken to be those of Fe1, Fe2 and Fe3.", "The easiest direction comes out as b. Spins along a cost 0.0080 meV per magnetic atom more, and along c, the hardest, 0.0281. The barrier between the first two is K = 0.0379 MJ/m³, to within about 0.0321 from the k-points and how they are summed. K is too near its error, so which direction is easier isn't settled.", "In meV per magnetic atom, the energy along a less that along b is made of +0.044 from spin–orbit coupling in second variation with smearing, +0.005 from removing the smearing and −0.041 from the dipolar fields between the atoms (without a sample's shape). Half the change in each element's spin–orbit energy is Fe +0.079, Pd −0.089, Au +0.055. That splits what two elements cause together equally between them, and would add up to the first part if second order were exact.", "Orbital moments are means over a site's atoms, projected on orthogonalised (Löwdin) atomic orbitals, in second variation, and positive where parallel to the atom's spin.", "The anisotropy field 2|K|/M would be 0.076 T and the hardness 0.17, but no field, magnetic hardness or energy product is given as a value, since K's sign isn't settled.", "The elements' parts nearly cancel, so second variation may be far off a self-consistent result.", "The dipolar part is summed over the spin density of the run without spin–orbit coupling. It leaves out each atom's field on itself, taking an atom to be all the points that lie nearest to it. With touching spheres as the atoms, it would be −0.040 meV per magnetic atom, in place of −0.041.", "In its projected form, r²SCAN sees the spin density only along the direction that is being tested, so a tilt of the spins away from that direction has no exchange field.", "The finest k-mesh has 3,000 points. The directions' energies are summed on it by tetrahedra, which have no smearing but converge more slowly with the k-mesh. The density, the spin and orbital moments and the elements' shares have a Gaussian smearing of 0.1 eV. The PAW data and the cutoff, of 561 eV, are the defaults of the DFT code."]}, "run_times": {"this_property": ["r²SCAN single point (12 atoms, 375 k-points, spin-polarised): 33 s on 8 vCPUs (Intel Xeon).", "NumPy and SciPy, dipolar sum over the spin density: 3 s on 8 vCPUs (Intel Xeon).", "r²SCAN single point with force-theorem magnetic anisotropy, continued from the converged state (12 atoms, 375 k-points, 3,000-point k-mesh for the non-self-consistent bands, spin-polarised): 4.4 min on 8 vCPUs (Intel Xeon).", "Together these used 40 vCPU-minutes."]}}